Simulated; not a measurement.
{"formula": "SiC", "space_group": "R3m", "property": "point defect", "of": {"defect": "Al on Si's site", "site": ["Si", "3a", 0, 0, 0.5334]}, "method": {"name": "HSE06 supercell at one k-point, with the atoms held where r²SCAN left them after a search in PBEsol, and corrected for its size", "program": "VASP 6.6.1, with our DFT code for the band gap and the permittivities, and pydefect 0.10.1 for the correction", "known_error": "Only two deep acceptors' levels were checked, which were 0.06 and 0.13 eV deeper than measured."}, "notes": ["Charges from +1 to −1 were calculated, in a supercell of 120 atoms whose images lie 10.7 Å apart. There, at one mean-value k-point, away from Γ, VASP relaxed eight defect structures with PBEsol, and then, with r²SCAN, the best at each charge that the defect held. A relaxation stops, often at its first step in the second functional, once it is predicted to gain under 4 meV more in the first or 8 meV in the second, and that gain is counted. One that runs out of steps may have up to 50 meV left. The size correction (after Kumagai and Oba) uses a static permittivity of 9.8 to 10.3 by axis. Of three sites it is on the one that is lowest at a charge of −1, by 0.04 and 0.04 eV in PBEsol. Its other charges were started only there, and on another site its levels may differ. Of the five sites that Si has, only three were calculated.", "Only the nearest neighbours are listed, so longer bonds may be left out.", "The remaining notes are on the crystal's structure and ground state.", "The gap in r²SCAN is typically 20 to 30% too narrow, by our tests."], "caution": "Some of these results are doubtful; see the notes after them.", "structure": {"cell": {"a": 3.078, "c": 37.775}, "sites": [["Si", "3a", 0, 0, 0], ["Si", "3a", 0, 0, 0.1334], ["Si", "3a", 0, 0, 0.2668], ["Si", "3a", 0, 0, 0.5334], ["Si", "3a", 0, 0, 0.7334], ["C", "3a", 0, 0, 0.05], ["C", "3a", 0, 0, 0.1833], ["C", "3a", 0, 0, 0.3167], ["C", "3a", 0, 0, 0.5835], ["C", "3a", 0, 0, 0.7835]], "relaxed_in": "r²SCAN", "starting_structure": "a calculated one from the Materials Project"}, "values": {"host_band_gap_eV": 2.85, "stable_charges": [0, -1], "transition_levels": [{"charges": "0/-1", "above_valence_band_eV": null, "below_conduction_band_eV": null}]}, "ground_state": {"method": "r²SCAN", "program": "our DFT code", "energy_above_hull_meV_per_atom": 0, "magnetic_order": "none"}, "notes_on_the_results": {"notes": ["VASP then ran HSE06 on two of the defect's structures and on the perfect cell, with the atoms held. Those are the states that were stable in r²SCAN or might become so, and the hybrid hasn't tested any other charge. The valence-band top is the perfect cell's highest level, moved by r²SCAN's step from its k-point to the true top, and the gap of 2.9 eV is HSE06's by our DFT code.", "A carrier is widely spread in the hybrid. In so small a cell its exchange with itself and the size correction then make its level too deep, so that isn't settled. In our tests such acceptors came out 0.15 to 0.35 eV deeper than measured.", "As the Fermi level rises through the gap, the defect's charge goes from 0 to −1. (0/−1) isn't settled, and came out 0.28 eV above the valence-band top and 2.57 eV below the conduction-band bottom. No positive state was found to be stable in the gap.", "Counting from the valence-band top, the study from r²SCAN's energies, in the same gap, has (0/−1) not settled.", "At a charge of −1, it has 4 C at 1.98 Å, where Si had 4 C at 1.89 Å. At a charge of 0, with one unpaired electron and 30% of the atoms' spin on four C, it has 4 C at 1.98 Å, where Si had 4 C at 1.89 Å.", "At a charge of 0 a carrier has a wide orbital, which in so small a cell gains up to 0.11 eV too much by exchange with itself, so it may be bound that much less. At a charge of 0 the structure wasn't relaxed in the hybrid, and may spread the hole too far in so polar a crystal, so its level may be deeper.", "HSE06 often makes so wide a gap too narrow, by a few tenths of an eV or, in the widest, by over 2 eV, so levels may lie further from one edge or both than is given, and one just inside the true gap may be missed.", "The remaining notes are on the crystal's structure and ground state.", "Another structure of this formula is level with the crystal within the error of its estimate. The estimate rests on a stored DFT result in VASP's r²SCAN, shifted by a fit to the scale of our DFT code's r²SCAN. Only the shift depends on a structure that a learned potential relaxed."]}, "run_times": {"this_property": ["Our DFT code, r²SCAN single point (10 atoms, 121 k-points): 5 s on 4 vCPUs (AMD EPYC).", "Our DFT code, HSE06 single point with band energies (10 atoms, 121 k-points, bands at 2 k-points): 2.6 min on 16 vCPUs (AMD EPYC).", "Our DFT code, r²SCAN single point with band energies (10 atoms, 200 k-points, bands at 4 k-points): 7 s on 4 vCPUs (AMD EPYC).", "Our DFT code, r²SCAN DFPT Γ-point phonons, permittivity and Born charges with their ground state (10 atoms, 121 k-points, 256-point k-mesh for the density and further k-points of its own for the field's response): 18 s on 16 vCPUs (AMD EPYC).", "pydefect, finite-size charge corrections, 11 runs: 2 to 3 s each on 4 vCPUs, summing to 23 s.", "Its runs, timed or not, include those on the perfect crystal, and the semilocal search for the defect's structures."]}}